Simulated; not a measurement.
{"formula": "CaAu2Zn4", "space_group": "P4_2/mnm", "property": "optical response and colour of a metal", "method": {"name": "r²SCAN", "program": "dft", "known_error": "In our tests on 21 metals, its reflectance near 633 nm missed the measured one by 4 percentage points in the median, but by 19 to 28 in copper, TiN and AuAl₂, and in an earlier test by 38 in VN."}, "notes": ["The spectrum is that of independent particles, without local fields or spin–orbit coupling. The free electrons' damping isn't calculated, but taken as 0.1 eV. The transitions between bands are smeared by 0.1 eV, and their lifetimes, which would smooth peaks and dips, are left out.", "A reflectance is a flat surface's at normal incidence, and the colour is that of its mirror reflection in daylight. They and ε are means over polarisations. The film is free-standing and has that mean ε, and the sunlight is AM1.5G. The sphere is far smaller than the wavelength, and a value for a range is a mean over photon energy. The dip is the lowest clear local minimum from 390 to 750 nm, and its place is only rough.", "r²SCAN puts the filled d bands of Au too high, so any transitions from them begin too low, in a true metal by some tenths of an eV.", "The lowest plasmon is taken as the first energy at which ε₁ rises through zero with an ε₂ under 2, or under 5 if that zero is sharp. The strongest peak of energy loss can lie far higher. Over 8 eV ε₁ often grazes zero, so the plasmon can be many eV wide, and another zero could have counted. Its energy hasn't been tested against measurement."], "values": {"unscreened_plasma_energy_of_free_electrons_eV": 5.93, "least_unscreened_plasma_energy_over_polarisations_eV": 5.79, "polarisation_of_plasmon_and_onset": "none, as they are those of the mean ε", "lowest_plasmon_eV": 11.05, "interband_onset_eV": null, "reflectance_percent": {"450 nm": 64, "550 nm": 64, "633 nm": 67, "650 nm": 67}, "permittivity_at_633_nm": {"ε1": -11, "ε2": 21}, "dip_in_reflectance": {"wavelength_nm": 480, "reflectance_percent": 62}, "interband_ε2": {"0.5 eV": 86, "0.75 eV": 51, "1 eV": 30, "1.25 eV": 25, "1.5 eV": 20, "2 eV": 20, "3 eV": 11, "5 eV": 3.7}, "plasmonic_quality_−ε1/ε2_at_633_nm": 0.54, "colour_CIELAB": {"L*": 84, "a*": 2, "b*": 1, "C*": 2}, "sunlight_absorbed_by_an_opaque_piece_percent": 29, "daylight_through_a_10_nm_film_percent": 22, "width_of_hyperbolic_range_eV": 0.0, "absorption_of_a_small_sphere_in_water_um2_per_um3": {"400 to 700 nm": 14, "700 to 1350 nm": 4.4}, "mean_interband_ε2_from_800_to_2500_nm": 39}, "structure": {"cell": {"a": 7.61, "c": 4.304}, "sites": [["Ca", "2a", 0, 0, 0], ["Au", "4f", 0.2868, 0.2868, 0], ["Zn", "8i", 0.1445, 0.5979, 0]], "relaxed_in": "r²SCAN", "starting_structure": "a calculated one from the Alexandria database"}, "ground_state": {"method": "r²SCAN", "program": "dft", "energy_above_hull_meV_per_atom": 0, "magnetic_order": "none"}, "notes_on_the_results": {"notes": ["The free electrons' plasma energy is 5.93 eV (5.8 across c and 6.2 along c). With the transitions between bands, the lowest plasmon lies at 11.05 eV, where the mean ε₁ rises through zero and ε₂, with the free electrons' part, is 1.3.", "Up to 8 eV, the mean ε₂ of the transitions between bands has a local peak of 4.1 at 5.8 eV. It is already over 1 at 0.3 eV, the lowest energy that is looked at, so no onset is given. A clear window, in which it stays under 1 just above the plasmon, is looked for only where the plasmon lies under 5 eV.", "At 633 nm, depending on the polarisation, it reflects 65% across c and 70% along c, a contrast of 6 points by the unrounded values.", "Between 0.5 and 5 eV, a small sphere of it in water absorbs with its most prominent peak at 4.60 eV, where its cross-section for each volume is 140 μm² per μm³ and ε is −2.6 + 3.1i for the polarisation that absorbs most. The sphere's plasmon needs ε₁ near −3.5 and a small ε₂."]}, "run_times": {"this_property": ["r²SCAN single point with independent-particle optics (14 atoms, 224 k-points, 112-point k-mesh for the optics, 182 bands, k·p interpolation between the k-points): 2.0 min on 4 vCPUs (AMD EPYC)."]}}